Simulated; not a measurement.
{"material": "A monolayer of AlGaSSe₂ (Se–Al–S–Ga–Se from the bottom), of α-In₂Se₃'s type", "series": ["Monolayers of α-In₂Se₃'s type, with Se–X–S–Ga–Se from the bottom: the element X changes", "Monolayers of α-In₂Se₃'s type, with Se–Al–X–Ga–Se from the bottom: the element X changes", "Monolayers of α-In₂Se₃'s type, with Se–Al–S–X–Se from the bottom: the element X changes"], "method": "Plane-wave PAW DFT in VASP, with static nuclei and a dipole correction, for a free-standing layer. It's relaxed in r²SCAN+rVV10 at 600 eV and 9×9 k-points, and everything is relaxed again in each of r²SCAN, PBEsol and LDA. In LDA, in which some of its forms have small gaps, the energies of its path and forms are instead from single points on those structures, with 18×18 k-points. The polar form's lattice is relaxed. HSE06 gives single points on the r²SCAN+rVV10 structures, at 350 eV and 9×9 k-points. Levels are generalised Kohn–Sham ones, on the mesh and the lines of symmetry, or for HSE06 on its mesh and at the main method's edges and valleys. Spin–orbit coupling is left out unless it's named, and starts with spin were tried in r²SCAN+rVV10. The layer's type of structure is assumed, and it may never have been made in that form. The polar form is tested by shaking it and relaxing it again without symmetry, in one cell. A reversal is the same in every cell, on the polar form's lattice. Its path is a climbing-image elastic band without symmetry, by way of the lowest of several forms that lie midway between the polarities. Any other of those that lies under that band's top gets a band too, and the lowest top, to within 1%, is the barrier. It's tested for a lower way beside it, by its curvatures or, if it's a midway form, by a shake. HSE06's barrier is only the highest of its energies at the summits and wells of r²SCAN+rVV10's path, and not its own saddle's. Real layers switch by nuclei and moving walls, so the barrier gives no coercive field or Curie temperature. The FFT grids are set by hand, so that compared runs share them, and VASP warns wherever one is under its accurate size.", "definitions": "The cell is hexagonal, with 5 atoms. In the polar form the planes are stacked as AbBcA from the bottom, so that the lower metal is fourfold and the upper one sixfold, and reversal swaps those. The polar shift is the middle anion's height over the metals' mean. A metal counts as sixfold if its second distance to that anion is under 1.38 times its first, unless both metals' are over 1.3 times and they have slid over 0.3 of the lattice constant from the stacking AbCaB. The potential's step is the electrostatic potential in the vacuum above less that below, and so is positive where the dipole points up. An electron's vacuum level is that much higher below than above. The polarisation is the dipole per area, which is ε₀ times the step. The barrier is the top of the path over the polar form, with that form's lattice held.", "known_errors": ["Against measurements, r²SCAN+rVV10's mean absolute error, as a share of their mean, is 0.4% for lattice constants (16 values; 8% in changes between like cases, with 15 of 16 the right way; mark met); 21% for polar displacements in the types of NbOI₂ and CuInP₂S₆ (8 values, mostly too low; 33% in changes between like cases, with 5 of 5 the right way; mark missed); 5% for the metals' pairing in NbOI₂'s type (3 values, mostly too high; 16% in changes between like cases, with 3 of 3 the right way; mark met); and it's right on whether one cell is polar, antipolar or centred for 17 of 17 compounds (mark met). The marks are our own, and were set beforehand. Nearly all those measurements are of bulk crystals, and some at room temperature. They don't include the lattices of SnS, SnSe, GeS or GeSe, on which the methods differ far more.", "Polarisations and barriers weren't checked against measurements. In an early sample of these monolayers, r²SCAN+rVV10's barriers differ from the RPA's by 4.6% (4 cases, mostly above, and 8% at worst). A barrier depends steeply on the lattice. Repeats with other shakes and four times the search found no lower form, and moved the relaxed barriers by up to 0.2 meV a cell in SnS, GeSe and In₂Se₃, and 2.5 meV (0.9%) in CuInP₂S₆.", "In an early sample, Quantum ESPRESSO differs from VASP by 0.1% (2 cases, mostly below, and 0.8% at worst) in the polarisation, and 3.0% (2 cases, and 47% at worst) in the barrier. Each such percentage is the sum of the differences' sizes over the sum of the values'. A later case can differ by more than the sample's worst.", "Band edges and gaps weren't checked against measurements. These methods' gaps, HSE06's included, are usually under a free layer's quasiparticle gap."], "verdict": {"r²SCAN+rVV10": "The polar form survives a small shake, but its path of reversal runs downhill from it, with no barrier.", "r²SCAN": "The polar form is unstable. When shaken it falls by 303.4 meV a cell, to a form whose shift is 0.37 Å in size. So no barrier is given.", "PBEsol": "The polar form is a local minimum.", "LDA": "The polar form is a local minimum.", "methods_agree_on_whether_it_has_a_stable_polar_form": "no", "lower_forms": "Another form, listed below or met on the path of reversal, lies under it by at least 309 meV a cell in r²SCAN+rVV10, 308 meV a cell in r²SCAN, 380 meV a cell in PBEsol and 390 meV a cell in LDA."}, "form_relaxed_from_a_polar_start": {"r²SCAN+rVV10": {"lattice_A": [3.729], "thickness_A": 6.06, "polar_shift_A": 0.318}, "r²SCAN": {"lattice_A": [3.743], "thickness_A": 6.05, "polar_shift_A": 0.316}, "PBEsol": {"lattice_A": [3.72], "thickness_A": 6.08, "polar_shift_A": 0.336}, "LDA": {"lattice_A": [3.688], "thickness_A": 6.05, "polar_shift_A": 0.337}, "r²SCAN+rVV10_bonds_A": ["Al: 1 S at 2.17, 3 Se at 2.43", "Ga: 3 Se at 2.48, 3 S at 2.64"], "polarisation_pC_per_m": {"r²SCAN+rVV10": -12.78, "r²SCAN": -12.53, "PBEsol": -11.89, "LDA": -12.2, "HSE06": -12.99}, "potential's_step_V": {"r²SCAN+rVV10": -1.443, "r²SCAN": -1.415, "PBEsol": -1.343, "LDA": -1.378, "HSE06": -1.467}, "gap_eV": {"r²SCAN+rVV10": 1.7, "r²SCAN": 1.754, "PBEsol": 1.293, "PBEsol with spin–orbit coupling": 1.157, "LDA": 1.221, "HSE06": 2.169}, "valence_and_conduction_edges_against_the_vacuum_above_eV": {"r²SCAN+rVV10": [-6.58, -4.88], "r²SCAN": [-6.603, -4.849], "PBEsol": [-6.215, -4.922], "PBEsol with spin–orbit coupling": [-6.074, -4.917], "LDA": [-6.369, -5.148], "HSE06": [-6.832, -4.663]}, "their_places": {"r²SCAN+rVV10": ["Γ", "M"], "PBEsol with spin–orbit coupling": ["Γ", "M"], "HSE06": ["Γ", "M"]}}, "reversed_form_on_the_same_lattice": {"energy_meV_per_cell": {"r²SCAN+rVV10": -304.3, "r²SCAN": -303.4, "PBEsol": -375.9, "LDA": -386.5, "HSE06": -339.5}, "potential's_step_V": {"r²SCAN+rVV10": 1.962, "r²SCAN": 1.94, "PBEsol": 1.83, "LDA": 1.872, "HSE06": 2.018}, "r²SCAN+rVV10_bonds_A": ["Al: 3 Se at 2.47, 3 S at 2.60", "Ga: 1 S at 2.20, 3 Se at 2.44"], "gap_eV": {"r²SCAN+rVV10": 1.763, "r²SCAN": 1.765, "PBEsol": 1.254, "PBEsol with spin–orbit coupling": 1.132, "LDA": 1.23, "HSE06": 2.167}, "valence_and_conduction_edges_against_the_vacuum_above_eV": {"r²SCAN+rVV10": [-4.962, -3.199], "r²SCAN": [-5.012, -3.247], "PBEsol": [-4.69, -3.436], "PBEsol with spin–orbit coupling": [-4.564, -3.432], "LDA": [-4.803, -3.574], "HSE06": [-5.183, -3.016]}, "their_places": {"r²SCAN+rVV10": ["Γ", "Γ"], "PBEsol with spin–orbit coupling": ["Γ", "Γ"], "HSE06": ["Γ", "Γ"]}}, "other_forms'_energies_on_that_lattice_meV_per_cell": {"with sixfold metals and the middle anion centred (AbCaB)": {"r²SCAN+rVV10": 401.9, "r²SCAN": 455.59, "PBEsol": 223.23, "LDA": 201.73, "HSE06": 419.97}, "polar, but stacked as AbBaC": {"r²SCAN+rVV10": 1.85, "r²SCAN": 1.67, "PBEsol": 3.7, "LDA": 3.88}, "with sixfold metals and the middle anion off-centre": {"PBEsol": 11.58, "LDA": -2.94}}, "other_forms'_energies_on_their_own_lattices_meV_per_cell": {"with sixfold metals and the middle anion centred (AbCaB)": {"r²SCAN+rVV10": 312.58, "r²SCAN": 363.27, "PBEsol": 136.87, "LDA": 118.56}, "with one fourfold metal, as in the polar form, but sheared": {"r²SCAN+rVV10": -6.41, "r²SCAN": -9.75}, "polar, but stacked as AbBaC": {"r²SCAN+rVV10": 1.84, "r²SCAN": 1.66, "PBEsol": 3.68, "LDA": 3.86}, "with the polarity reversed": {"r²SCAN+rVV10": -309.14, "r²SCAN": -308.45, "PBEsol": -379.93, "LDA": -390.11}, "with sixfold metals and the middle anion off-centre": {"PBEsol": -34.16, "LDA": -49.82}}, "reversal_with_the_lattice_held": {"barrier_meV_per_cell": {"PBEsol": 11.83, "LDA": 19.5}, "barrier_back_from_the_reversed_form_meV_per_cell": {"PBEsol": 387.75, "LDA": 405.99}, "methods_agree_that_the_top_is_above_the_polar_form": "yes", "route": {"PBEsol": "Relaxed along its whole length. On part of it both metals are fourfold.", "LDA": "Relaxed along its whole length. On part of it both metals are fourfold."}}, "other_forms_in_larger_cells": {"search": "The learned potential PET-MAD relaxed 96 shaken starts in cells of 1×1, 2×1, 1×2, 3×1 and 2×2, on the polar form's lattice. r²SCAN+rVV10 then roughly relaxed its lowest other forms, which can lead back to one that is listed above.", "r²SCAN+rVV10": [{"cell": "2×1", "energy_over_the_polar_form_meV_per_cell": -291.0, "space_group_within_0.1_A": "P3m1", "size_of_its_step_V": 1.95, "thickness_A": 6.02}, {"cell": "3×1", "energy_over_the_polar_form_meV_per_cell": -304.0, "space_group_within_0.1_A": "P3m1", "size_of_its_step_V": 1.96, "thickness_A": 6.02}]}, "r²SCAN+rVV10_structure_relaxed_from_a_polar_start": {"cell_A": [[3.229, -1.8643, 0.0], [3.229, 1.8643, 0.0], [0.0, 0.0, 21.0]], "fractional_positions": {"Se": "0.0000 0.0000 0.3557; 0.0000 0.0000 0.6442", "Al": "0.3333 0.3333 0.4090", "S": "0.3333 0.3333 0.5123", "Ga": "0.6667 0.6667 0.5853"}}, "run_times": ["r²SCAN+rVV10 relaxation in VASP, 9 runs (5 atoms): 152 to 1,373 s each on 8 vCPUs (AMD EPYC, Intel Xeon).", "r²SCAN+rVV10 single point and bands in VASP, 2 runs (5 atoms): 109 to 147 s each on 16 vCPUs (AMD EPYC).", "r²SCAN+rVV10 relaxation in VASP, 16 runs (5 atoms): 223 to 2,031 s each on 16 vCPUs (AMD EPYC, Intel Xeon).", "r²SCAN+rVV10 elastic band in VASP, 2 runs (5 atoms): 1,158 to 1,836 s each on 32 vCPUs (AMD EPYC).", "r²SCAN relaxation in VASP, 8 runs (5 atoms): 133 to 433 s each on 8 vCPUs (AMD EPYC, Intel Xeon).", "r²SCAN single point and bands in VASP, 2 runs (5 atoms): 72 to 183 s each on 16 vCPUs (AMD EPYC).", "r²SCAN relaxation in VASP, 12 runs (5 atoms): 440 to 1,940 s each on 16 vCPUs (AMD EPYC, Intel Xeon).", "PBEsol relaxation in VASP, 19 runs (5 atoms): 50 to 1,851 s each on 8 vCPUs (AMD EPYC, Intel Xeon).", "PBEsol single point and bands in VASP, 2 runs (5 atoms): 57 to 75 s each on 8 vCPUs (AMD EPYC).", "PBEsol single point and bands with spin–orbit coupling in VASP, 2 runs (5 atoms): 207 to 339 s each on 16 vCPUs (AMD EPYC).", "PBEsol elastic band in VASP, 2 runs (5 atoms): 935 to 1,803 s each on 32 vCPUs (AMD EPYC).", "LDA relaxation in VASP, 18 runs (5 atoms): 41 to 1,590 s each on 8 vCPUs (AMD EPYC, Intel Xeon).", "LDA single point and bands in VASP, 2 runs (5 atoms): 88 to 124 s each on 8 vCPUs (AMD EPYC).", "LDA elastic band in VASP (5 atoms): 1,517 s on 32 vCPUs (AMD EPYC).", "LDA single points in VASP, 8 runs (5 atoms): 35 to 75 s each on 8 vCPUs (AMD EPYC, Intel Xeon).", "LDA single points in VASP, 18 runs (5 atoms): 46 to 77 s each on 32 vCPUs (AMD EPYC, Intel Xeon).", "LDA single points in VASP, 2 runs (5 atoms): 66 to 113 s each on 16 vCPUs (AMD EPYC, Intel Xeon).", "HSE06 single point in VASP, 4 runs (5 atoms): 554 to 814 s each on 32 vCPUs (AMD EPYC).", "r²SCAN+rVV10 single points with spin in VASP (5 atoms): 587 s on 8 vCPUs (AMD EPYC).", "a search for other forms with the learned potential PET-MAD (20 atoms): 129 s on 16 vCPUs (Intel Xeon).", "r²SCAN+rVV10 relaxation in VASP, 3 runs (10 to 15 atoms): 348 to 1,997 s each on 32 vCPUs (AMD EPYC).", "r²SCAN+rVV10 single points in VASP (10 atoms): 244 s on 16 vCPUs (Intel Xeon).", "r²SCAN+rVV10 single points in VASP (15 atoms): 230 s on 32 vCPUs (Intel Xeon)."]}